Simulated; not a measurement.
{"step": "CHC* → C2* + H*", "face": "HfSi(210)", "about": "Part of a network of reactions for the thermal atomic layer deposition of HfSi on itself. The slab was cut from the crystal at rev-vdW-DF2's lattice (a = 6.878, b = 3.778, c = 5.234 Å), and is 6.0 Å thick, with its lowest 42% of atoms held and Si outermost. In rev-vdW-DF2 it had the lowest surface energy of 39 endings of 9 low-index faces that aren't polar, each in its smallest cell, at chemical potentials midway between those of the film's equilibria with its two neighbouring solids. In rev-vdW-DF2's tests of this slab with Cl, CO and an adatom, a finer k-mesh than the energies' moved an energy of adsorption by up to 0.004 eV (0.2%), a wider cell (where the site was the same) by 0.009 eV (0.5%), and more held layers by 0.07 eV (4.1%), where the percentages are of those energies' mean size.", "method": "Plane-wave PAW DFT in our DFT code. rev-vdW-DF2 made the structures and vibrations, from starts that learned potentials proposed, and r²SCAN+rVV10, optB88-vdW and RPBE are single points on those structures. optB88-vdW is close kin to rev-vdW-DF2, so their agreement shows little, and RPBE has no dispersion, so it binds large fragments too weakly. A star marks what is adsorbed. Each fragment is alone in its cell on a clean face, where a film that grows is crowded and rough. Energies are electronic, with no zero-point energy unless they say so. The slab is Hf24Si24, with its lowest 20 atoms held, in a cell of 1.07 nm² by 22.5 Å, with a dipole correction. Its k-mesh is 2×2 shifted for structures and 3×3 for energies, which are extrapolated from a Gaussian smearing of 0.2 eV. Each energy had a search for lower electronic states. rev-vdW-DF2's also tested for a magnet, and the other methods have spin only where it found one. Wavenumbers are with the slab held still, so by the reduced mass the stretch of a bond to one of its atoms is too low, by up to about half where that atom is much the lighter. Reactants and products are each at their lowest found, and apart, from runs that aren't among those timed here. Atoms count as bonded within 1.22 times the sum of their covalent radii plus 0.1 Å, and hollows of different stacking aren't told apart.", "search": "The learned potential PET-MAD began 18 scans and 40 guesses with the bonds half made, and refined the lowest, which it also tried at 24 other places. Another learned potential climbed from 32 copies of the lowest tops. DFT tried 3 of the lowest paths, and a lower one may exist. Moves between sites and conformers are taken to be faster than the step. One calculator jumped between all these structures, which is the likely cause of any warning on its trajectory's energy.", "known_errors": ["Against 15 barriers of small molecules on Ru, Rh, Ir and NiAl, derived from measurements (three are those of functionals that match molecular beams, one of them RPBE), the mean absolute error was 0.41 eV (46% of the mean size) in rev-vdW-DF2, 0.50 (55%) in r²SCAN+rVV10, 0.35 (39%) in optB88-vdW and 0.16 (18%) in RPBE. On average rev-vdW-DF2 put the 7 from the gas 0.56 eV (77%) too low, the 5 splittings on the surface 0.29 eV (31%) too low and the 3 recombinations 0.28 eV (22%) too high. In rev-vdW-DF2, 29 differences between them of over 0.2 eV (0.87 on average) were 58% off, and 86% had the right sign. So rev-vdW-DF2 missed our pass mark (0.2 eV and 25%, with differences under 50% off and 85% right in sign). RPBE met it. Trends between faces are barely tested. No measured case had a halogen, a precursor or a large ligand, or was on Mo or a silicide.", "A random 162 steps were searched again on PET-MAD alone, about three times as hard and from another seed. In rev-vdW-DF2 its top was over 0.1 eV lower (about 14% of a typical barrier) in 24, and that much higher in 11. Only 10 of the lower ones were converged saddles that lead to the products, and those were at most 0.5 eV lower.", "As a test of the program alone, VASP made r²SCAN+rVV10 single points on the same structures for 1099 steps of smaller fragments without spin. Its barriers differed from our DFT code's by a mean 0.004 eV (0.6% of their mean size), and by at most 0.03."], "outcome": "The top is a saddle that was converged on DFT's forces, with a negative curvature along its mode. DFT relaxations from its two sides gave the structures before and after it. Those could stop at 0.05 eV/Å, so either may be a shelf and no true minimum.", "top_above_the_reactants_eV": {"rev-vdW-DF2": 1.01, "r²SCAN+rVV10": 1.11, "optB88-vdW": 1.0, "RPBE": 1.17, "range": "0.17 eV, 16% of their mean size (0.11 eV without RPBE)"}, "reaction_energy_eV": {"rev-vdW-DF2": 0.2, "r²SCAN+rVV10": 0.22, "optB88-vdW": 0.2, "RPBE": 0.35, "range": "0.15 eV, 62% of their mean size (0.02 eV without RPBE)", "signs": "agree"}, "rates": {"about": "By transition-state theory, at kT/h over the highest in free energy of the top and the two sides, with no tunnelling, diffusion or count of equivalent paths. Where two fragments meet, a constant is per site, and is to be multiplied by both coverages. The adsorbate's atoms vibrate harmonically on a rigid slab, with imaginary modes and those under 50 cm⁻¹ raised to that, which understates the entropy of what is loosely bound.", "°C": [200, 300, 400], "forward": {"rev-vdW-DF2_zero_point_change_to_the_top_eV": -0.14, "rev-vdW-DF2_prefactor_over_the_top_at_300_°C_per_s": "1.2e+13", "log10_rate_constant_per_s": {"rev-vdW-DF2": [3.7, 5.4, 6.6], "r²SCAN+rVV10": [2.7, 4.5, 5.9], "optB88-vdW": [3.8, 5.5, 6.7], "RPBE": [2.1, 4.0, 5.4], "range": [1.7, 1.5, 1.3], "range_without_RPBE": [1.1, 1.0, 0.8]}}, "backward": {"rev-vdW-DF2_zero_point_change_to_the_top_eV": -0.05, "rev-vdW-DF2_prefactor_over_the_top_at_300_°C_per_s": "1.2e+13", "log10_rate_constant_per_s": {"rev-vdW-DF2": [4.9, 6.3, 7.4], "r²SCAN+rVV10": [4.1, 5.7, 6.9], "optB88-vdW": [5.0, 6.5, 7.5], "RPBE": [4.8, 6.3, 7.4], "range": [0.9, 0.8, 0.6], "range_without_RPBE": [0.9, 0.8, 0.6]}}}, "in_rev-vdW-DF2": {"apart": {"CHC*": "C to 2 Hf and 1 Si (×2)", "C2*": "C to 2 Hf and 1 Si (×2)", "H*": "H to 2 Hf"}, "along_the_path": {"before": {"eV_against_the_top_on_the_structures_mesh": -0.98, "parting_C2–H3_Å": 1.12, "bonded": "C to 2 Hf and 1 Si (×2)"}, "top": {"eV_against_the_top_on_the_structures_mesh": 0.0, "parting_C2–H3_Å": 1.87, "bonded": "C to 2 Hf and 1 Si (×2); H to 1 Hf"}, "after": {"eV_against_the_top_on_the_structures_mesh": -0.51, "parting_C2–H3_Å": 3.17, "bonded": "C to 2 Hf and 1 Si (×2); H to 1 Hf and 1 Si"}}, "at_the_top": {"bonds_to_the_slab_Å": {"C1–Si(s)": [2.15], "C1–Hf(s)": [2.17, 2.41], "C2–Si(s)": [1.99], "C2–Hf(s)": [2.15, 2.32], "H3–Hf(s)": [1.93]}, "own_bonds_Å": {"C1–C2": 1.33}, "bader_charge_e": -2.09, "bader_charges_e": {"C1": -0.83, "C2": -0.97, "H3": -0.29}, "work_function_eV": {"clean": 4.4, "with_it": 4.79}, "d_band_centre_of_the_bonded_atoms_when_clean_eV": 1.4, "largest_move_of_a_slab_atom_Å": 0.22, "wavenumbers_cm-1": "676i 317 359 361 474 478 588 1422 1451", "structure_Å": "C1 0.00 0.00 0.72; C2 -0.62 1.17 0.64; H3 -1.59 2.42 1.63; Si(s) -1.43 0.17 -0.88; Hf(s) 1.17 1.44 -0.83; Hf(s) 0.51 -1.82 -0.35; Hf(s) -1.81 2.72 -0.26"}}, "run_times": ["a search for a fragment's poses with the learned potential PET-MAD (51 atoms): 76 s on 16 vCPUs (Intel Xeon).", "a search for a step's saddles with the learned potential PET-MAD (51 atoms): 368 s on 16 vCPUs (Intel Xeon).", "rev-vdW-DF2 search for a saddle and its ends in our DFT code, with the learned potential PET-MAD choosing the steps (51 atoms): 742 s on 16 vCPUs (AMD EPYC).", "rev-vdW-DF2 relaxation of a slab in our DFT code (48 atoms): 69 s on 16 vCPUs (Intel Xeon).", "rev-vdW-DF2 single point on a slab in our DFT code, with a search for lower electronic states, 3 runs (48 to 51 atoms): 25 to 576 s each on 16 vCPUs (Intel Xeon).", "r²SCAN+rVV10 single point on a slab in our DFT code, with a search for lower electronic states, 2 runs (48 to 51 atoms): 90 to 110 s each on 16 vCPUs (AMD EPYC, Intel Xeon).", "optB88-vdW single point on a slab in our DFT code, with a search for lower electronic states, 2 runs (48 to 51 atoms): 50 to 55 s each on 16 vCPUs (AMD EPYC, Intel Xeon).", "RPBE single point on a slab in our DFT code, with a search for lower electronic states, 2 runs (48 to 51 atoms): 24 to 86 s each on 16 vCPUs (AMD EPYC, Intel Xeon).", "searches for saddles and their ends with a learned potential, and not DFT (51 atoms): 27 s on one shared H100.", "rev-vdW-DF2 force constants of an adsorbate by finite differences in our DFT code (51 atoms): 381 s on 16 vCPUs (Intel Xeon)."]}